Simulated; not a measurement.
{"fragment": "CH3NCH2", "formula": "C2H5N", "face": "Mo₃Si(110)", "about": "Part of a network of reactions for the thermal atomic layer deposition of Mo3Si on itself. The slab was cut from the crystal at rev-vdW-DF2's lattice (a = 4.891 Å), and is 6.7 Å thick, with its lowest 44% of atoms held and Si outermost. In rev-vdW-DF2 it had the lowest surface energy of 15 endings of 5 low-index faces that aren't polar, each in its smallest cell, at chemical potentials midway between those of the film's equilibria with its two neighbouring solids. In rev-vdW-DF2's tests of this slab with Cl, CO and an adatom, a finer k-mesh than the energies' moved an energy of adsorption by up to 0.008 eV (0.5%), a wider cell (where the site was the same) by 0.005 eV (0.3%), and more held layers by 0.05 eV (3.1%), where the percentages are of those energies' mean size.", "method": "Plane-wave PAW DFT. rev-vdW-DF2 made the structures and vibrations, from starts that learned potentials proposed, and r²SCAN+rVV10, optB88-vdW and RPBE are single points on those structures. optB88-vdW is close kin to rev-vdW-DF2, so their agreement shows little, and RPBE has no dispersion, so it binds large fragments too weakly. A star marks what is adsorbed. Each fragment is alone in its cell on a clean face, where a film that grows is crowded and rough. Energies are electronic, with no zero-point energy unless they say so. The slab is Mo48Si24, with its lowest 32 atoms held, in a cell of 1.35 nm² by 22.5 Å, with a dipole correction. Its k-mesh is 2×2 shifted for structures and 3×3 shifted for energies, which are extrapolated from a Gaussian smearing of 0.2 eV. Each energy had a search for lower electronic states. rev-vdW-DF2's also tested for a magnet, and the other methods have spin only where it found one. Free molecules and solids were relaxed in rev-vdW-DF2 too, in cells and meshes of their own, and each method has one cutoff for them and the slab. Atoms count as bonded within 1.22 times the sum of their covalent radii plus 0.1 Å, and hollows of different stacking aren't told apart. Wavenumbers are with the slab held still, so by the reduced mass the stretch of a bond to one of its atoms is too low, by up to about half where that atom is much the lighter.", "search": "The learned potential PET-MAD relaxed 112 starts, which were made by docking it at random sites. It then tried 64 changes to the lowest. Another learned potential relaxed 144 more starts. DFT relaxed 5 of the proposed structures.", "known_errors": ["Against 9 binding energies of H, O and small molecules on Ru, Rh and Ir, derived from measurements, the mean absolute error was 0.33 eV (29% of the mean size) in rev-vdW-DF2, 0.49 (43%) in r²SCAN+rVV10, 0.33 (29%) in optB88-vdW and 0.29 (25%) in RPBE. In rev-vdW-DF2, all of them were too strong. RPBE's error is mostly that of NH₃ and two alkanes, which it binds too weakly or not at all. In rev-vdW-DF2, 7 differences between them of over 0.2 eV (0.61 on average) were 25% off, and 100% had the right sign. So rev-vdW-DF2 missed our pass mark (0.2 eV and 25%, with differences under 50% off and 85% right in sign). Trends between faces are barely tested. No measured case had a halogen, a precursor or a large ligand, or was on Mo or a compound.", "A random 75 early fragments were searched again, about three times as hard and from another seed. In rev-vdW-DF2 that found a state over 0.1 eV lower (3% of a mean formation energy) in 6 of them, by at most 0.8 eV. The larger ones among them had had about 50 to 65 starts on PET-MAD, where later ones have 112."], "adsorption_energy_eV": {"reaction": "CH3NCH2(g) → CH3NCH2*", "rev-vdW-DF2": -1.68, "r²SCAN+rVV10": -1.74, "optB88-vdW": -1.66, "RPBE": -0.68, "range": "1.06 eV, 74% of their mean size (0.08 eV without RPBE)", "signs": "agree"}, "formation_energy_eV": {"reaction": "2 CH4(g) + NH3(g) → CH3NCH2* + 3 H2(g)", "rev-vdW-DF2": 1.43, "r²SCAN+rVV10": 1.75, "optB88-vdW": 1.39, "RPBE": 2.64, "range": "1.25 eV, 69% of their mean size (0.36 eV without RPBE)", "signs": "agree"}, "desorption": {"about": "Whole, by detailed balance with an ideal gas, assuming that every collision sticks with no barrier, on 15 sites a nm². It may react sooner. The adsorbate's atoms vibrate harmonically on a rigid slab, with imaginary modes and those under 50 cm⁻¹ raised to that, which understates the entropy of what is loosely bound.", "°C": [200, 300, 400], "rev-vdW-DF2_zero_point_change_on_adsorbing_eV": 0.06, "free_energy_of_adsorption_at_10_Pa_eV": {"rev-vdW-DF2": [-0.28, 0.0, 0.28], "r²SCAN+rVV10": [-0.35, -0.07, 0.21], "optB88-vdW": [-0.27, 0.01, 0.29], "RPBE": [0.71, 0.99, 1.27]}, "log10_rate_constant_per_s": {"rev-vdW-DF2": [1.1, 4.0, 6.1], "r²SCAN+rVV10": [0.4, 3.5, 5.6], "optB88-vdW": [1.2, 4.2, 6.2], "RPBE": [11.7, 12.8, 13.5], "range": [11.3, 9.3, 7.9], "range_without_RPBE": [0.8, 0.7, 0.6]}}, "in_rev-vdW-DF2": {"bonded": "C to 1 Mo; N to 1 Mo and 1 Si", "bonds_to_the_slab_Å": {"C1–Mo(s)": [2.26], "N4–Si(s)": [1.83], "N4–Mo(s)": [2.27]}, "own_bonds_Å": {"C1–H2": 1.1, "C1–H3": 1.1, "C1–N4": 1.49, "N4–C5": 1.47, "C5–H6": 1.1, "C5–H7": 1.1, "C5–H8": 1.1}, "bader_charge_e": -1.05, "bader_charges_e": {"C1": -0.01, "H2": -0.01, "H3": -0.01, "N4": -1.38, "C5": 0.3, "H6": 0.02, "H7": 0.02, "H8": 0.01}, "work_function_eV": {"clean": 4.7, "with_it": 4.38}, "d_band_centre_of_the_bonded_atoms_when_clean_eV": -0.28, "largest_move_of_a_slab_atom_Å": 0.15, "wavenumbers_cm-1": "133 158 214 238 281 357 448 545 684 860 1045 1070 1083 1143 1179 1384 1417 1426 1440 2891 2912 2942 2982 3005", "poses_and_their_eV_above_it_on_the_structures_mesh": [["C to 1 Mo; N to 1 Mo and 1 Si", 0.0], ["C to 1 Mo; N to 1 Mo and 1 Si", 0.29], ["N to 1 Mo", 0.46], ["C to 2 Mo; H to 1 Mo; N to 1 Mo and 1 Si", 0.48], ["C to 1 Si; N to 2 Mo", 0.54]], "structure_Å": "C1 0.00 0.00 1.58; H2 -0.92 -0.06 2.18; H3 0.83 -0.42 2.17; N4 0.28 1.43 1.26; C5 0.38 2.33 2.43; H6 0.66 3.34 2.09; H7 -0.59 2.37 2.94; H8 1.14 1.95 3.14; Mo(s) -0.13 -0.91 -0.49; Mo(s) -0.90 2.13 -0.55; Si(s) 1.59 1.35 -0.01"}, "run_times": ["a search for a fragment's poses with the learned potential PET-MAD (80 atoms): 365 s on 16 vCPUs (Intel Xeon).", "relaxations with a learned potential, and not DFT (80 atoms): 25 s on one shared H100.", "rev-vdW-DF2 relaxation of a slab, 6 runs (72 to 80 atoms): 31 to 224 s each on 16 vCPUs (AMD EPYC).", "rev-vdW-DF2 single point on a slab, with a search for lower electronic states, 3 runs (72 to 80 atoms): 19 to 405 s each on 16 vCPUs (AMD EPYC).", "r²SCAN+rVV10 single point on a slab, with a search for lower electronic states, 2 runs (72 to 80 atoms): 95 to 466 s each on 16 vCPUs (AMD EPYC, Intel Xeon).", "optB88-vdW single point on a slab, with a search for lower electronic states, 2 runs (72 to 80 atoms): 30 to 147 s each on 16 vCPUs (AMD EPYC, Intel Xeon).", "RPBE single point on a slab, with a search for lower electronic states, 2 runs (72 to 80 atoms): 39 to 72 s each on 16 vCPUs (AMD EPYC).", "rev-vdW-DF2 force constants of an adsorbate by finite differences in the DFT code, 2 runs (80 atoms): 314 to 375 s each on 16 vCPUs (AMD EPYC)."]}